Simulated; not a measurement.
{"material": "amorphous Zr₇₀Al₃₀", "family": "amorphous metals", "design": {"base": "Zr", "second": "Al", "second_percent": 30, "third": null, "third_percent": 0, "fourth": null, "fourth_percent": 0}, "nominal_atomic_percent": {"Al": 30.0, "Zr": 70.0}, "method": "One cell of this glass, which learned potentials quenched from the melt and DFT then relaxed. One cell's values scatter about the glass's. So fast a quench leaves more disorder than a real glass has, and the composition may really crystallise or unmix. VASP then calculated the cells in r²SCAN at one k-point, without spin. A cell counts as relaxed if no force is over 0.15 eV/Å. For the moduli, our DFT code relaxed the atoms of this cell further, to a tolerance of 0.01 eV/Å, in r²SCAN at one k-point, at VASP's volume and with spin treated as in VASP. Atoms moved by up to 0.38 Å, so the moduli are of a slightly different structure from the other values'. Our DFT code then relaxed the atoms again under each of six strains, at ±1%. A cell gives no moduli if an atom then moves by over 0.15 Å. One k-point is coarse for a metal, so a finer mesh could move the moduli either way. The moduli are Voigt's averages, an upper bound. Neighbours are counted within the mean of their solid-angle shells, and their means are over the atoms. The mean bond length averages each kind of bond's median. The formation energy is from the elements' crystals and molecules, whose runs had their own cutoff and k-meshes, with no correction.", "check_against_measurements": {"summary": "Against measurements on amorphous metals, this method's mean error, and its root-mean-square error in a change, were: density 3% high and 9% (31 cases); Young's modulus 9% low and 17% (58 cases, and 2 with no value). Over amorphous materials of all sorts, they were 1% high and 2% for 50 bond lengths, and 1% high and 13% for 53 coordination numbers. No formation energy or thermal conductivity was compared. Magnetisations were compared almost only for alloys rich in Fe, Co and Ni. The spins start parallel, so a dilute alloy can keep a moment here and really be no ferromagnet, as Co₄₅Y₅₅ did, with 0.12 T. Moduli for which DFT relaxed the atoms under strain, as here, weren't compared with measurements. In those that were, a learned potential proposed how the atoms shift, which relaxes them less fully, and so gives stiffer values. So this record's method is probably further below measured moduli, on average, than that comparison shows.", "properties": {"density": {"bar": "missed, with an error in a change of 9%, against a bar of 5.5% and 80% for predicting no change", "least_change_taken_as_resolved": "10%"}, "Young's modulus": {"bar": "unchecked", "least_change_taken_as_resolved": "22%"}}}, "atoms_in_the_cell": {"Al": 30, "Zr": 70}, "density_g_per_cm3": 5.637, "youngs_modulus_gpa": 69.099, "mean_coordination": 12.12, "mean_bond_length_angstrom": 3.085, "formation_energy_ev_per_atom": -0.182, "bulk_modulus_gpa": 95.63, "shear_modulus_gpa": 25.044, "failures": [], "structure_from_the_learned_potential": {"cubic_cell_side_angstrom": 12.843, "positions_angstrom": {"Al": [[10.939, 9.367, 11.913], [5.707, 1.514, 8.327], [6.541, 7.415, 3.298], [8.66, 5.611, 1.41], [9.344, 9.379, 6.561], [0.547, 12.169, 0.588], [2.115, 10.464, 7.98], [6.433, 3.014, 6.142], [0.876, 2.64, 8.49], [2.083, 0.444, 4.48], [4.945, 0.735, 5.667], [0.805, 11.24, 5.766], [3.647, 6.343, 7.808], [8.383, 4.815, 6.655], [1.488, 11.961, 10.73], [8.874, 10.067, 3.988], [6.054, 9.751, 11.998], [12.695, 3.64, 0.686], [12.098, 8.269, 1.326], [6.53, 11.75, 4.147], [0.079, 10.001, 9.893], [4.907, 5.274, 11.821], [8.411, 8.207, 10.929], [4.401, 8.89, 7.689], [12.29, 12.687, 3.284], [5.489, 12.313, 10.833], [4.433, 2.113, 1.422], [10.05, 0.571, 7.688], [10.122, 4.606, 4.687], [3.943, 10.432, 0.774]], "Zr": [[10.742, 11.657, 5.589], [3.61, 7.724, 12.663], [5.81, 6.319, 5.945], [3.194, 0.159, 12.637], [6.596, 3.772, 0.862], [11.01, 10.836, 1.585], [1.635, 7.507, 2.621], [9.125, 12.748, 2.914], [10.858, 1.946, 9.996], [3.192, 1.369, 9.846], [4.127, 8.778, 3.285], [10.157, 3.764, 12.386], [11.312, 5.766, 2.332], [4.055, 3.026, 4.114], [11.812, 2.711, 3.485], [3.79, 10.943, 5.396], [2.528, 0.514, 7.21], [9.757, 5.185, 9.412], [11.129, 1.059, 0.794], [8.603, 11.062, 12.302], [2.038, 8.383, 5.806], [11.825, 7.462, 9.799], [10.737, 6.668, 6.987], [2.065, 7.847, 9.708], [8.261, 2.658, 8.748], [12.763, 6.179, 4.871], [12.544, 4.522, 10.459], [0.588, 1.689, 11.501], [7.635, 12.337, 6.638], [12.676, 12.505, 8.5], [6.539, 7.195, 0.437], [7.641, 5.19, 11.217], [6.638, 1.683, 3.435], [1.527, 1.617, 2.021], [12.441, 1.126, 6.032], [7.914, 7.356, 8.069], [1.295, 3.232, 5.485], [2.711, 3.629, 12.711], [0.803, 5.718, 7.683], [8.374, 1.533, 12.273], [2.721, 4.706, 9.976], [12.28, 9.227, 7.263], [6.298, 12.733, 0.738], [11.696, 9.059, 4.141], [10.038, 10.421, 9.129], [10.506, 6.566, 12.271], [8.08, 12.801, 9.746], [6.685, 9.97, 2.021], [4.152, 12.492, 2.753], [4.361, 5.578, 2.09], [6.995, 10.09, 9.145], [6.543, 9.336, 5.728], [3.0, 5.789, 4.887], [5.517, 2.427, 11.202], [11.17, 3.572, 7.248], [3.649, 10.152, 10.476], [1.532, 4.519, 2.713], [5.983, 4.607, 8.724], [1.204, 9.548, 12.487], [0.862, 6.281, 12.607], [3.653, 3.454, 7.268], [9.146, 2.916, 2.317], [4.952, 11.679, 8.017], [5.458, 7.507, 10.038], [9.137, 1.953, 5.332], [7.092, 4.656, 3.756], [11.417, 12.077, 11.3], [9.21, 8.412, 1.529], [8.917, 7.209, 4.684], [1.609, 10.678, 2.857]]}}, "structure_relaxed_by_dft": {"cubic_cell_side_angstrom": 12.845, "positions_angstrom": {"Al": [[10.954, 9.379, 11.846], [5.726, 1.47, 8.388], [6.239, 7.236, 3.41], [8.71, 5.73, 1.722], [9.384, 9.322, 6.49], [0.696, 12.248, 0.501], [2.081, 10.494, 8.038], [6.466, 2.895, 6.149], [0.883, 2.701, 8.459], [2.216, 0.439, 4.574], [4.919, 0.677, 5.679], [0.754, 11.286, 5.802], [3.615, 6.347, 7.816], [8.404, 4.787, 6.621], [1.566, 11.97, 10.576], [8.786, 10.041, 3.987], [6.176, 9.696, 12.166], [12.841, 3.565, 0.676], [11.953, 8.202, 1.149], [6.611, 11.759, 4.235], [0.057, 10.009, 9.866], [4.87, 5.322, 11.788], [8.324, 8.261, 11.044], [4.289, 8.887, 7.716], [12.256, 12.83, 3.346], [5.603, 12.458, 10.741], [4.543, 2.063, 1.393], [10.081, 0.754, 7.598], [10.046, 4.675, 4.558], [3.896, 10.472, 0.759]], "Zr": [[10.678, 11.703, 5.587], [3.606, 7.755, 12.665], [5.888, 6.229, 6.097], [3.269, 0.217, 12.536], [6.624, 3.891, 0.874], [11.325, 10.838, 1.528], [1.339, 7.59, 2.682], [9.092, 12.593, 2.636], [10.79, 1.948, 10.094], [3.241, 1.497, 9.883], [3.868, 8.636, 3.198], [10.195, 3.819, 12.495], [11.48, 5.683, 2.187], [4.073, 2.988, 4.076], [11.872, 2.834, 3.496], [3.746, 10.874, 5.359], [2.517, 0.476, 7.365], [9.838, 5.128, 9.453], [11.235, 1.096, 0.809], [8.723, 11.178, 12.272], [1.944, 8.379, 5.831], [11.896, 7.434, 9.798], [10.702, 6.629, 6.971], [2.099, 7.902, 9.723], [8.275, 2.666, 8.682], [12.713, 6.17, 4.907], [12.537, 4.51, 10.488], [0.594, 1.681, 11.4], [7.628, 12.441, 6.723], [12.587, 12.537, 8.482], [6.518, 7.053, 0.537], [7.627, 5.106, 11.153], [6.667, 1.64, 3.41], [1.61, 1.635, 2.114], [12.557, 1.184, 6.047], [8.031, 7.338, 8.183], [1.42, 3.188, 5.507], [2.771, 3.475, 12.616], [0.794, 5.672, 7.634], [8.382, 1.456, 12.453], [2.676, 4.804, 9.989], [12.234, 9.209, 7.232], [6.269, 12.534, 0.702], [11.536, 9.008, 4.091], [10.019, 10.336, 9.096], [10.316, 6.611, 12.264], [8.24, 12.826, 9.719], [6.4, 9.811, 2.261], [4.237, 12.458, 2.788], [4.22, 5.475, 1.99], [7.028, 10.128, 9.246], [6.545, 9.349, 5.839], [3.088, 5.808, 4.918], [5.594, 2.517, 11.204], [11.163, 3.573, 7.169], [3.809, 10.232, 10.575], [1.494, 4.658, 2.72], [5.996, 4.588, 8.724], [1.21, 9.561, 12.47], [0.857, 6.286, 12.594], [3.685, 3.456, 7.258], [9.133, 2.851, 2.263], [4.983, 11.618, 7.975], [5.461, 7.583, 10.003], [9.176, 1.936, 5.179], [6.993, 4.558, 3.817], [11.488, 12.085, 11.298], [9.064, 8.648, 1.425], [8.747, 7.22, 4.6], [1.57, 10.826, 2.877]]}}, "run_times": ["tight r²SCAN relaxation in our DFT code, 6 runs (100 atoms): 25 to 65 s each on 16 vCPUs (AMD EPYC).", "r²SCAN relaxations in our DFT code at a strain of each sign, 18 runs (100 atoms): 40 to 190 s each on 16 vCPUs (AMD EPYC, Intel Xeon)."]}